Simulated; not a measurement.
{"formula": "Sc5Sn3", "space_group": "P6_3/mcm", "property": "relaxed structure and formation energy", "method": {"name": "r²SCAN", "program": "dft", "known_error": "On alloys and other crystals with few anions or none in our tests, it missed measured formation enthalpies by 0.05 eV per atom and volumes by 1.5% on average. Its competing phases and elements may have used one too. Put on one zero, their energies agreed within 0.13 meV per atom in nine of ten, but about one magnetic run in fifty ended in another state."}, "notes": ["A learned potential took the relaxation's first steps, and DFT finished it. No distortion of lower symmetry was looked for, except any that an order of spins or orbitals brings, so the crystal may be unstable against one.", "The values with spin–orbit coupling rest on a further run, with no atom moved. All the others leave it out.", "The hull is built from a list of measured and predicted phases of these elements, in the same method. Most of those were relaxed by a learned potential and then loosely by DFT, which in a few left the potential's cell as it was.", "In our tests the cohesive energies of 22 transition metals missed by 0.4 eV per atom on average, and a compound carries its elements' errors in proportion.", "The states at the Fermi level are averaged over about 0.1 eV.", "A label such as Sc1 counts that element's sites, in the structure's order.", "Our list of phases has no other structure of this formula, so none was compared.", "r²SCAN puts grey tin, the reference for Sn, about 0.1 eV per atom too far below white tin, the metal (against the real difference in Mehl et al., arXiv:2010.07168). So a metal's formation energy can be about 0.1 eV too high for each Sn atom, as our fit to measured intermetallics also finds, with a wide scatter. That changes its energy above the hull only where elemental Sn is a competing phase."], "values": {"formation_energy_eV_per_atom": -0.753, "energy_above_hull_meV_per_atom": 0, "cohesive_energy_eV_per_atom": 4.49, "band_gap_eV": 0.0, "states_at_fermi_level_per_eV_per_atom": 0.62, "unenhanced_sommerfeld_coefficient_mJ_per_K2_per_mol_of_atoms": 1.47, "density_g_per_cm3": 5.15, "volume_Å3_per_atom": 23.41, "magnetic_order": "none", "list_of_orders": [{"order": "parallel spins", "energy_meV_per_magnetic_atom": -0.4}, {"order": "no moments", "energy_meV_per_magnetic_atom": 0}], "formation_energy_with_spin_orbit_eV_per_atom": -0.754, "band_gap_with_spin_orbit_eV": 0.0, "states_at_fermi_level_with_spin_orbit_per_eV_per_atom": 0.62, "dimensions_of_bonding": 3, "is_polar": false, "nearest_neighbours_Å": {"Sc–Sn": 2.89}, "neighbours": {"Sc1": "6 Sn at 3.01 Å and 8 Sc (2 at 3.05 and 6 at 3.62 Å)", "Sc2": "5 Sn (2 at 2.89, 1 at 3.11 and 2 at 3.32 Å) and 10 Sc (2 at 3.46, 4 at 3.62 and 4 at 3.64 Å)", "Sn": "9 Sc at 2.89 to 3.32 Å and 2 Sn at 3.53 Å"}, "lowest_mixture_of_other_formulas": [{"formula": "Sc2Sn", "space_group": "Pnma", "share_of_atoms": 0.562, "formation_energy_eV_per_atom": -0.629, "structure_is_from": "Alexandria"}, {"formula": "Sc4Sn3", "space_group": "I-43d", "share_of_atoms": 0.438, "formation_energy_eV_per_atom": -0.723, "structure_is_from": "Alexandria"}], "energy_above_that_mixture_meV_per_atom": -82}, "measured": ["Measured at an unlisted temperature: a = 8.350 Å and c = 6.055 Å (Derkach et al., Zeitschrift für Kristallographie - New Crystal Structures 212, 290, 1997; COD 8104090). The relaxed volume is 2.4% larger. In the measured cell, the relaxed fractional coordinates put every atom within 0.01 Å of its measured place.", "Measured: volume 22.85 Å³/atom (diffraction)."], "structure": {"cell": {"a": 8.424, "c": 6.094}, "sites": [["Sc", "4d", "1/3", "2/3", 0], ["Sc", "6g", 0.2372, 0, 0.25], ["Sn", "6g", 0.606, 0, 0.25]], "relaxed_in": "r²SCAN", "before_relaxation": {"source": "a measured one from the Crystallography Open Database", "space_group": "P6_3/mcm", "cell": {"a": 8.35, "c": 6.055}, "sites": [["Sc", "4d", "1/3", "2/3", 0], ["Sc", "6g", 0.2376, 0, 0.25], ["Sn", "6g", 0.6049, 0, 0.25]]}}, "notes_on_the_results": {"notes": ["The formation energy is relative to hcp Sc (ferromagnetic in r²SCAN, unlike the real metal; the moments lower it by about 40 meV per atom) and grey Sn.", "The relaxed crystal is itself among the listed phases, one from the Materials Project, and the Materials Project or the COD lists a sample in its space group.", "No state is clearly lower than this one, of those found from nine collinear starts. The list's distances and energies, per Sc, are from rougher runs with fewer k-points, on the structure relaxed from parallel spins. With the two compared states relaxed and with the full k-points, the lowest of them lies 0.1 meV per Sc below this state, which is too little to count."]}, "run_times": {"relaxation_and_ground_state": ["r²SCAN single point, 8 runs (16 atoms): from 13 s (150 k-points, light settings) to 85 s (150 k-points, spin-polarised, light settings) on 4 vCPUs, summing to 4.9 min.", "r²SCAN single point, 6 runs (16 atoms, spin-polarised): from 20 s to 67 s (both of those: 150 k-points, light settings) on 16 vCPUs, summing to 3.8 min.", "r²SCAN relaxation (16 atoms, 150 k-points, 5 steps): 12 s on 16 vCPUs (AMD EPYC).", "r²SCAN single point with band energies (16 atoms, 175 k-points, bands at 78 k-points): 9 s on 16 vCPUs (AMD EPYC).", "r²SCAN single point with density of states (16 atoms, 80 k-points, 640-point k-mesh for the density of states): 9 s on 16 vCPUs (Intel Xeon).", "r²SCAN+SOC single point with density of states (16 atoms, 80 k-points, 640-point k-mesh for the density of states): 28 s on 16 vCPUs (AMD EPYC).", "Together these used 95 vCPU-minutes."]}}